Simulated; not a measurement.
{"formula": "Ca4Ni3Bi8", "space_group": "P-4m2", "property": "electric field gradients and quadrupole couplings", "method": {"name": "r²SCAN+rVV10", "program": "our DFT code", "known_error": "In our tests on 74 crystals, 83 quadrupole couplings of various elements lay typically 10% from the measured ones, and within 25% four times in five, though small ones can be far off."}, "notes": ["The gradients are for atoms at rest. Vzz is the tensor's principal value of largest size. A coupling is the size of eQVzz/h, for the isotope's tabulated quadrupole moment Q (Stone, IAEA, INDC(NDS)-0833, 2021, and for Bi arXiv:2503.19488). A site's number counts its element's sites in the structure's order. The gradients are calculated with harder PAW data than usual, which can change the gradients at elements other than Bi by about a tenth.", "Spin–orbit coupling is left out, which can move the gradients at and beside Bi. In our tests it moved some heavy elements' by next to nothing, and Bi's in Bi₂Se₃ by over half."], "caution": "Some of these results are doubtful; see the notes after them.", "structure": {"cell": {"a": 4.505, "c": 19.446}, "sites": [["Ca", "2g", 0, 0.5, 0.1178], ["Ca", "2g", 0, 0.5, 0.6163], ["Ni", "1a", 0, 0, 0], ["Ni", "1b", 0.5, 0.5, 0], ["Ni", "1c", 0.5, 0.5, 0.5], ["Bi", "2e", 0, 0, 0.251], ["Bi", "2f", 0.5, 0.5, 0.2501], ["Bi", "2g", 0, 0.5, 0.439], ["Bi", "2g", 0, 0.5, 0.9314]], "relaxed_in": "r²SCAN+rVV10", "starting_structure": "a calculated one from the Alexandria database"}, "values": {"sites": {"Ca1": {"Vzz_1e21_V_per_m2": -0.84, "asymmetry": 0.01, "isotope": "43Ca", "quadrupole_coupling_size_MHz": 0.827, "highest_NQR_line_MHz": 0.177}, "Ca2": {"Vzz_1e21_V_per_m2": -0.65, "asymmetry": 0.52, "isotope": "43Ca", "quadrupole_coupling_size_MHz": 0.646, "highest_NQR_line_MHz": 0.134}, "Ni1": {"Vzz_1e21_V_per_m2": 0.82, "asymmetry": 0.0, "isotope": "61Ni", "quadrupole_coupling_size_MHz": 3.23, "highest_NQR_line_MHz": 1.61}, "Ni2": {"Vzz_1e21_V_per_m2": 1.01, "asymmetry": 0.0, "isotope": "61Ni", "quadrupole_coupling_size_MHz": 3.94, "highest_NQR_line_MHz": 1.97}, "Ni3": {"Vzz_1e21_V_per_m2": -0.26, "asymmetry": 0.0, "isotope": "61Ni", "quadrupole_coupling_size_MHz": 1.04, "highest_NQR_line_MHz": 0.518}, "Bi1": {"Vzz_1e21_V_per_m2": -71.2, "asymmetry": 0.01, "Vzz_axis": "along c", "isotope": "209Bi", "quadrupole_coupling_size_MHz": 727, "highest_NQR_line_MHz": 121}, "Bi2": {"Vzz_1e21_V_per_m2": -81.9, "asymmetry": 0.01, "Vzz_axis": "along c", "isotope": "209Bi", "quadrupole_coupling_size_MHz": 836, "highest_NQR_line_MHz": 139}, "Bi3": {"Vzz_1e21_V_per_m2": -33.7, "asymmetry": 0.02, "Vzz_axis": "at right angles to c", "isotope": "209Bi", "quadrupole_coupling_size_MHz": 344, "highest_NQR_line_MHz": 57.3}, "Bi4": {"Vzz_1e21_V_per_m2": 22.7, "asymmetry": 0.03, "Vzz_axis": "along c", "isotope": "209Bi", "quadrupole_coupling_size_MHz": 232, "highest_NQR_line_MHz": 38.6}}}, "ground_state": {"method": "r²SCAN+rVV10", "program": "our DFT code", "energy_above_hull_meV_per_atom": 66, "magnetic_order": "none"}, "notes_on_the_results": {"notes": ["By Löwdin's projections, Bi1's p orbital along the axis of Vzz holds 1.40 electrons, and the two across it 1.00 each on average; Bi2's p orbital along the axis of Vzz holds 1.43 electrons, and the two across it 0.99 each on average; Bi3's p orbital along the axis of Vzz holds 1.28 electrons, and the two across it 1.19 each on average. These counts move charge from anions to cations, so they compare only between sites with like neighbours, and to about 0.03 electron. In our tests such counts followed large changes of a gradient, but not always those of about 10%.", "The gradient at Ni1, Ni2 and Ni3 is less sure than the known error says. In our repeats of gradients over 0.3 × 10²¹ V/m² that passed our other checks, our DFT code's and VASP's sizes differed by over a quarter at 17 of 48 sites of Ni and 12 of 44 of Ir, against 4% of all others.", "At Ca1, Ca2, Ni1, Ni2 and Ni3, a coarser mesh of k-points may change the gradient by up to a quarter, or by 0.04 × 10²¹ V/m² where it is small."]}, "run_times": {"this_property": ["Our DFT code, r²SCAN+rVV10 single point with electric field gradients, 2 runs (15 atoms, 800 eV cutoff): 97 s (256 k-points) and 2.2 min (484 k-points) on 16 vCPUs (AMD EPYC).", "Our DFT code, r²SCAN+rVV10 single point (15 atoms, 256 k-points): 36 s on 16 vCPUs (AMD EPYC).", "Together these used 70 vCPU-minutes."]}}